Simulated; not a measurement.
{"formula": "RbClO3", "space_group": "R3m", "property": "relaxed structure and ground state", "method": {"name": "PBEsol", "program": "dft", "in_general": "The crystal is relaxed with density functional theory in a plane-wave PAW code, using PBEsol, a GGA functional, with spin. DFT starts from a learned potential's guess (PET-MAD or PET-OMat) where that lies near the starting structure, and from the starting structure too where the guess goes far. A few collinear magnetic orders are tried wherever a moment survives, and the relaxation keeps the starting symmetry unless such an order lowers it. All this is at 0 K, for perfectly ordered crystals, without zero-point energy, spin–orbit coupling, a Hubbard U or long-range dispersion forces."}, "values": {"volume_Å3_per_atom": 17.57, "density_g_per_cm3": 3.19, "formation_energy_eV_per_atom": -0.832, "band_gap_eV": 5.1, "least_direct_gap_eV": 5.1, "magnetic_order": "none"}, "structure": {"cell": {"a": 6.005, "c": 8.439}, "sites": [["Rb", "3a", 0, 0, 0], ["Cl", "3a", 0, 0, 0.4739], ["O", "9b", 0.1338, 0.8662, 0.4062]], "relaxed_in": "PBEsol", "starting_structure": "a measured one from the Crystallography Open Database", "before_relaxation": {"space_group": "R3m", "cell": {"a": 6.092, "c": 8.173}, "sites": [["Rb", "3a", 0, 0, 0], ["Cl", "3a", 0, 0, 0.4668], ["O", "9b", 0.1296, 0.8704, 0.3981]]}}, "measured": ["Measured at an unlisted temperature: a = 6.092 Å and c = 8.173 Å (Brunton, Materials Research Bulletin 8, 791, 1973; COD 1524107). The relaxed volume is 0.3% larger. In the measured cell, the relaxed fractional coordinates put every atom within 0.06 Å of its measured place."], "notes_on_the_results": {"notes": ["Relaxed RbClO₃: space group R3m, 5 atoms in the primitive cell, 17.57 Å³ per atom, 3.19 g/cm³", "Neighbours: Rb has 12 O (3 at 3.02, 6 at 3.08 and 3 at 3.70 Å) [distorted RbO₁₂ cuboctahedron]. Cl has 3 O at 1.50 Å. O has 1 Cl at 1.50 Å and 4 Rb (1 at 3.02, 2 at 3.08 and 1 at 3.70 Å). The shortest Rb–Cl distance is 3.66 Å.", "Formation energy: −0.832 eV per atom, from bcc Rb (space group Im-3m), Cl₂ molecules and O₂ molecules.", "Magnetism: no moments survive from a start with parallel spins.", "Band gap (PBEsol): 5.10 eV, direct, at the zone-boundary point k = (0, 0, 1.5). Here k is in the reciprocal axes of the conventional cell."]}, "run_times": {"this_calculation": ["PBEsol single point, 2 runs (5 atoms): 5 s (108 k-points, spin-polarised) and 6 s (500 k-points) on 4 vCPUs (Intel Xeon).", "PBEsol relaxation (5 atoms, 108 k-points, 7 steps): 6 s on 4 vCPUs (Intel Xeon).", "PBEsol single point with band energies, 2 runs (5 atoms, 108 k-points): 7 s (bands at 14 k-points) and 8 s (bands at 102 k-points) on 4 vCPUs (Intel Xeon).", "Together these used 2.1 vCPU-minutes."]}}